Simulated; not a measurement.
{"formula": "CsAcSiSe4", "space_group": "P2_1/m", "property": "electric field gradients and quadrupole couplings", "method": {"name": "r²SCAN+rVV10", "program": "dft", "known_error": "In our tests on 74 crystals, 83 quadrupole couplings of various elements lay typically 10% from the measured ones, and within 25% four times in five, though small ones can be far off."}, "notes": ["The gradients are for atoms at rest. Vzz is the tensor's principal value of largest size. A coupling is the size of eQVzz/h, for the isotope's tabulated quadrupole moment Q (Stone, IAEA, INDC(NDS)-0833, 2021). A site's number counts its element's sites in the structure's order.", "We haven't compared a gradient at Ac with measurement, so the known error doesn't cover it.", "The values leave out spin–orbit coupling.", "The remaining notes are on the crystal's structure and ground state.", "The gap in r²SCAN+rVV10 is typically 20 to 30% too narrow, by our tests."], "structure": {"cell": {"a": 6.822, "b": 7.088, "c": 9.849, "beta": 109.62}, "sites": [["Cs", "2e", 0.2162, 0.25, 0.4291], ["Ac", "2e", 0.269, 0.25, 0.9542], ["Si", "2e", 0.6916, 0.25, 0.8121], ["Se", "2e", 0.877, 0.25, 0.0539], ["Se", "2e", 0.8882, 0.25, 0.6698], ["Se", "4f", 0.4776, 0.5049, 0.7729]], "relaxed_in": "r²SCAN+rVV10", "starting_structure": "a calculated one from the Alexandria database"}, "values": {"sites": {"Cs": {"Vzz_1e21_V_per_m2": 5.42, "asymmetry": 0.72, "Vzz_axis": "at 63° to its shortest bond (to Se)", "isotope": "133Cs", "quadrupole_coupling_size_MHz": 0.45, "highest_NQR_line_MHz": 0.091}, "Ac": {"Vzz_1e21_V_per_m2": -18.2, "asymmetry": 0.68}, "Si": {"Vzz_1e21_V_per_m2": -1.1, "asymmetry": 0.73}, "Se1": {"Vzz_1e21_V_per_m2": 21.7, "asymmetry": 0.07}, "Se2": {"Vzz_1e21_V_per_m2": 27.4, "asymmetry": 0.19}, "Se3": {"Vzz_1e21_V_per_m2": 23.1, "asymmetry": 0.07}}}, "ground_state": {"method": "r²SCAN+rVV10", "program": "dft", "energy_above_hull_meV_per_atom": 0, "magnetic_order": "none"}, "run_times": {"this_property": ["r²SCAN+rVV10 single point with electric field gradients (14 atoms, 90 k-points): 10 s on 16 vCPUs (AMD EPYC)."]}}